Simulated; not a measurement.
{"formula": "Rb2SrCl4", "space_group": "Pbam", "property": "spin–orbit splittings at the band edges", "method": {"name": "r²SCAN with spin–orbit coupling", "program": "dft", "known_error": "In our tests on 11 semiconductors with no atom heavier than tellurium, r²SCAN's split-off energies were typically 5% under the measured ones (in Carrier and Wei, arXiv:cond-mat/0403409), while its gaps are usually too narrow, and its spin splittings have had only one test against measurement (Sakano et al., arXiv:1205.3005)."}, "notes": ["The bands, and so the gap, were made self-consistent with spin–orbit coupling, with no atom moved.", "The crystal has an inversion, which with time reversal keeps every level twofold, so no band's spins are split.", "The remaining notes are on the crystal's structure and ground state.", "The gap of a halide in r²SCAN+rVV10 is typically 25 to 35% too narrow, by our tests."], "structure": {"cell": {"a": 8.042, "b": 12.842, "c": 4.523}, "sites": [["Rb", "4g", 0.0758, 0.3193, 0], ["Sr", "2b", 0, 0, 0.5], ["Cl", "4g", 0.2191, 0.051, 0], ["Cl", "4h", 0.1411, 0.7973, 0.5]], "relaxed_in": "r²SCAN+rVV10", "starting_structure": "a calculated one from the Alexandria database"}, "values": {"r²SCAN_gap_without_the_coupling_eV": 5.68, "r²SCAN_gap_with_the_coupling_eV": 5.66, "valence_top_at": "Γ", "conduction_bottom_at": "Γ", "valence_spin_splitting_meV": 0, "valence_spin_splitting_coefficient_α_eV_Å": 0, "conduction_spin_splitting_meV": 0, "conduction_spin_splitting_coefficient_α_eV_Å": 0}, "ground_state": {"method": "r²SCAN+rVV10", "program": "dft", "energy_above_hull_meV_per_atom": 19, "magnetic_order": "none"}, "notes_on_the_results": {"notes": ["Without the coupling, neither edge is a threefold level that lies clear of the other bands, so no split-off energy is given."]}, "run_times": {"this_property": ["r²SCAN single point, 2 runs (14 atoms): 11 s (24 k-points) and 26 s (96 k-points) on 4 vCPUs (Intel Xeon).", "r²SCAN single point with band energies (14 atoms, 24 k-points, bands at 44 k-points): 6 s on 16 vCPUs (AMD EPYC).", "r²SCAN single point with band energies (14 atoms, 24 k-points, bands at 4 k-points): 15 s on 4 vCPUs (Intel Xeon).", "r²SCAN+SOC single point with band energies (14 atoms, 24 k-points, with a search for the band edges over many further k-points): 9 s on 16 vCPUs (AMD EPYC).", "Together these used 7.5 vCPU-minutes."]}}